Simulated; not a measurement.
{"formula": "CeFe4P12", "space_group": "Im-3", "property": "spin–orbit splittings at the band edges", "method": {"name": "r²SCAN with spin–orbit coupling", "program": "dft", "known_error": "In our tests on 11 semiconductors with no atom heavier than tellurium, r²SCAN's split-off energies were typically 5% under the measured ones (in Carrier and Wei, arXiv:cond-mat/0403409), while its gaps are usually too narrow, and its spin splittings have had only one test against measurement (Sakano et al., arXiv:1205.3005)."}, "notes": ["The bands, and so the gap, were made self-consistent with spin–orbit coupling, with no atom moved.", "The crystal has an inversion, which with time reversal keeps every level twofold, so no band's spins are split.", "Coordinates of k are in the reciprocal axes of the conventional cell.", "The remaining notes are on the crystal's structure and ground state.", "r²SCAN leaves the 4f electron of trivalent Ce at the Fermi level, which can make an insulator a metal. A partly filled 4f shell has several states in r²SCAN, and a calculation can end in one that is up to 0.1 eV per atom above the lowest."], "values": {"r²SCAN_gap_without_the_coupling_eV": 0.55, "r²SCAN_gap_with_the_coupling_eV": 0.49, "valence_top_at": "Γ", "conduction_bottom_at": "near k = (0.44, 0, 0.27)", "valence_spin_splitting_meV": 0, "valence_spin_splitting_coefficient_α_eV_Å": 0, "conduction_spin_splitting_meV": 0, "conduction_spin_splitting_coefficient_α_eV_Å": 0}, "measured": ["The measured band gap is about 0.13 eV, at an unstated temperature, from the activation of conduction, on a single crystal, taken here to be of the form with space group Im-3 (quoted by Matsunami et al., arXiv:cond-mat/0601114, 2006).", "A measured gap includes the effects of vibrations and of spin–orbit coupling, which usually narrow it, and an optical one is lower again by the exciton's binding. Where the gap is indirect, a value that isn't said to be direct or indirect may be the lowest direct gap.", "Measured: band gap 0.13 eV (filled skutterudite, single crystal, fit to activated behaviour).", "Measured: band gap 0.1 eV (filled skutterudite, NMR).", "Measured: optical gap 0.23 eV (filled skutterudite, optical)."], "structure": {"cell": {"a": 7.761}, "sites": [["Ce", "2a", 0, 0, 0], ["Fe", "8c", 0.25, 0.25, 0.25], ["P", "24g", 0, 0.151, 0.3513]], "relaxed_in": "r²SCAN", "starting_structure": "a calculated one from the Materials Project"}, "ground_state": {"method": "r²SCAN", "program": "dft", "energy_above_hull_meV_per_atom": 0, "magnetic_order": "none"}, "notes_on_the_results": {"notes": ["Without the coupling, neither edge is a threefold level that lies clear of the other bands, so no split-off energy is given.", "The remaining notes are on the crystal's structure and ground state.", "At its size, the gap in r²SCAN is typically 20 to 40% too narrow, by our tests, and can be under half the real one."]}, "run_times": {"this_property": ["r²SCAN+SOC single point with band energies (17 atoms, 4×4×4 k-mesh, with a search for the band edges over many further k-points): 2.0 min on 16 vCPUs (AMD EPYC)."]}}